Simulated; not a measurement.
{"formula": "BaCa2Zn", "space_group": "Immm", "property": "Bader charges", "method": {"name": "r²SCAN, with Bader's analysis of the density", "program": "our DFT code", "known_error": "In our tests on over 100 crystals, our DFT code's and VASP's mean charges of an element differed by 0.01 e in the median, and by about 0.3 e at most, in perchlorates, where our DFT code's match a calculation with all the electrons."}, "notes": ["A Bader charge is not an oxidation state: in a salt it's usually smaller, and in an alloy it also counts how the atoms share the space.", "Our own script averages the atoms' charges, and gives any maximum of the density on a bond between two like atoms of a non-metal or metalloid to those atoms.", "Electrons between the atoms, as in an electride, count as an atom's unless the density has a maximum there."], "values": {"mean_charges_e": {"Ba": 0.87, "Ca": 0.75, "Zn": -2.37}, "mean_basin_volumes_Å3": {"Ba": 37.2, "Ca": 29.1, "Zn": 57.8}}, "structure": {"cell": {"a": 3.919, "b": 6.16, "c": 12.697}, "sites": [["Ba", "2a", 0, 0, 0], ["Ca", "4j", 0.5, 0, 0.3096], ["Zn", "2c", 0.5, 0.5, 0]], "relaxed_in": "r²SCAN", "starting_structure": "a calculated one from the Alexandria database"}, "ground_state": {"method": "r²SCAN", "program": "our DFT code", "energy_above_hull_meV_per_atom": 43, "magnetic_order": "none"}, "run_times": {"this_property": ["Our DFT code, r²SCAN single point with Bader charges (4 atoms, 1,536 k-points): 48 s on 4 vCPUs (Intel Xeon)."]}}